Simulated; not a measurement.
{"formula": "Na2PdO2", "space_group": "Immm", "property": "point defect", "of": {"defect": "Na on Pd's site"}, "method": {"name": "HSE06 supercell at one k-point, with the atoms held where r²SCAN left them after a search in PBEsol, and corrected for its size", "program": "VASP 6.6.1, with our DFT code for the band gap and the permittivities, and pydefect 0.10.1 for the correction"}, "notes": ["Charges from +1 to −1 were calculated, in a supercell of 60 atoms whose images lie 9.5 Å apart. There, at one mean-value k-point, away from Γ, VASP relaxed eight defect structures with PBEsol, and then, with r²SCAN, the best at each charge that the defect held. A relaxation stops, often at its first step in the second functional, once it is predicted to gain under 4 meV more in the first or 8 meV in the second, and that gain is counted. One that runs out of steps may have up to 50 meV left. The size correction (after Kumagai and Oba) uses a static permittivity of 5.4 to 10.6 by axis.", "Only the nearest neighbours are listed, so longer bonds may be left out.", "In such a compound of Pd, HSE06's gap may be too wide as well as too narrow, and the levels' depths err with it.", "The remaining notes are on the crystal's structure and ground state.", "In our tests on compounds of Rh, Ir, Pd, Pt or Au with oxygen or a halogen, the gap in r²SCAN was typically 30 to 50% narrower than HSE06's, which may itself be too wide."], "values": {"host_band_gap_eV": 3.11, "stable_charges": [0, -1], "transition_levels": [{"charges": "0/-1", "above_valence_band_eV": 0.75, "below_conduction_band_eV": 2.36}]}, "structure": {"cell": {"a": 3.071, "b": 4.549, "c": 9.63}, "sites": [["Na", "4i", 0, 0, 0.3201], ["Pd", "2a", 0, 0, 0], ["O", "4j", 0.5, 0, 0.14]], "relaxed_in": "r²SCAN", "starting_structure": "a calculated one, made by putting other elements into a structure from the Materials Project or the Crystallography Open Database and relaxing it with the learned potential PET-OMat"}, "ground_state": {"method": "r²SCAN", "program": "our DFT code", "energy_above_hull_meV_per_atom": 0, "magnetic_order": "none"}, "notes_on_the_results": {"notes": ["VASP then ran HSE06 on three of the defect's structures and on the perfect cell, with the atoms held. Those are the states that were stable in r²SCAN or might become so, and the hybrid hasn't tested any other charge. The valence-band top is the perfect cell's highest level, moved by r²SCAN's step from its k-point to the true top, and the gap of 3.1 eV is HSE06's by our DFT code.", "As the Fermi level rises through the gap, the defect's charge goes from 0 to −1. (0/−1) lies 0.75 eV above the valence-band top and 2.36 eV below the conduction-band bottom. No positive state was found to be stable in the gap.", "Counting from the valence-band top, the study from r²SCAN's energies, in the same gap, has (0/−1) at 1.15 eV.", "At a charge of −1, it has 4 O at 2.21 Å, where Pd had 4 O at 2.04 Å. At a charge of 0, with one unpaired electron and 78% of the atoms' spin on one Pd and two O, it has 4 O at 2.18 to 2.22 Å, where Pd had 4 O at 2.04 Å."], "on_the_method": {"known_error": "This sort of defect wasn't checked systematically, but donors' levels deeper than 0.1 eV were 0.3 eV from measured ones on average, and anion vacancies' 0.5 eV."}}, "run_times": {"this_property": ["Our DFT code, r²SCAN single point (5 atoms, 135 k-points): 7 s on 4 vCPUs (Intel Xeon).", "Our DFT code, HSE06 single point with band energies (5 atoms, 135 k-points, bands at 7 k-points): 34 s on 16 vCPUs (Intel Xeon).", "Our DFT code, r²SCAN single point with band energies (5 atoms, 384 k-points, bands at 4 k-points): 8 s on 4 vCPUs (Intel Xeon).", "Our DFT code, r²SCAN DFPT Γ-point phonons, permittivity and Born charges with their ground state (5 atoms, 240 k-points, further k-points of its own for the field's response): 12 s on 16 vCPUs (Intel Xeon).", "pydefect, finite-size charge corrections, 15 runs: 2 to 4 s each on 4 vCPUs, summing to 38 s.", "Its runs, timed or not, include those on the perfect crystal, and the semilocal search for the defect's structures."]}}